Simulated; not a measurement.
{"formula": "KI", "space_group": "Fm-3m", "property": "relaxed structure and ground state", "method": {"name": "r²SCAN+D3", "program": "dft", "in_general": "The crystal is relaxed with density functional theory in a plane-wave PAW code, using r²SCAN+D3, with spin. That is r²SCAN, a meta-GGA functional, with the D3(BJ) correction for dispersion forces. DFT starts from a learned potential's guess (PET-MAD or PET-OMat) where that lies near the starting structure, and from the starting structure too where the guess goes far. A few collinear magnetic orders are tried wherever a moment survives, and the relaxation keeps the starting symmetry unless such an order lowers it. All this is at 0 K, for perfectly ordered crystals, without zero-point energy, spin–orbit coupling or a Hubbard U. D3 adds an attraction between pairs of atoms, whose strength goes by their elements and their numbers of neighbours. It is used with Becke–Johnson damping and without its three-body term. D4 has one, but its pair terms differ too, since they depend on charges and have other fitted numbers. In the binding between layers, chains or molecules, that difference outweighed the triples in about half of 38 crystals that we compared. For some elements the pairs' strength can change abruptly with the number of neighbours, which put steps of up to 75 meV per atom in the energies of their measured crystals as we scaled the cells. Such steps turned up with Cr, Mn, Fe, Co, Ni, Ge, Mo, Tc, Ru, Pd, In, Sn, W, Re, Tl and Pb, though seldom with some of them.", "caveats": ["Spin–orbit coupling, which is left out, may narrow this gap. In our tests on 207 iodides, pooled over methods from PBE and r²SCAN to hybrids and G₀W₀, it took 0.2 eV off the gap in the median, and up to 0.5."]}, "values": {"volume_Å3_per_atom": 43.2, "density_g_per_cm3": 3.19, "formation_energy_eV_per_atom": -1.723, "band_gap_eV": 4.66, "least_direct_gap_eV": 4.66, "magnetic_order": "none"}, "structure": {"cell": {"a": 7.018}, "sites": [["K", "4a", 0, 0, 0], ["I", "4b", 0.5, 0.5, 0.5]], "relaxed_in": "r²SCAN+D3", "starting_structure": "a measured one from the Crystallography Open Database", "before_relaxation": {"space_group": "Fm-3m", "cell": {"a": 7.049}, "sites": [["K", "4a", 0, 0, 0], ["I", "4b", 0.5, 0.5, 0.5]]}}, "measured": ["Measured at an unlisted temperature: a = 7.066 Å (Wyckoff, Crystal Structures, volume 1, 1963; COD 9008654). The relaxed volume is 2.0% smaller.", "The calculation began from the structure of COD 9009735 (the Crystallography Open Database).", "That cell is probably in kX units, and so 0.2% too short, which makes its volume 0.6% too small."], "notes_on_the_results": {"notes": ["Relaxed KI: space group Fm-3m, 2 atoms in the primitive cell, 43.20 Å³ per atom, 3.19 g/cm³", "Neighbours: K has 6 I at 3.51 Å [KI₆ octahedron]. I has 6 K at 3.51 Å.", "Formation energy: −1.723 eV per atom, from bcc K (space group Im-3m) and solid I₂ (space group Cmce).", "Magnetism: no moments survive from a start with parallel spins.", "Band gap (r²SCAN+D3): 4.66 eV, direct, at Γ. Spin–orbit coupling, which is left out, may narrow this gap. In our tests on 207 iodides, pooled over methods from PBE and r²SCAN to hybrids and G₀W₀, it took 0.2 eV off the gap in the median, and up to 0.5."]}, "run_times": {"this_calculation": ["r²SCAN+D3 single point (2 atoms, 5×5×5 k-mesh, spin-polarised): 3 s on 4 vCPUs (Intel Xeon).", "r²SCAN+D3 relaxation, 2 runs (2 atoms): 2 s (432 k-points, 2 steps) and 4 s (5×5×5 k-mesh, 5 steps) on 4 vCPUs (Intel Xeon).", "r²SCAN+D3 single point with band energies, 2 runs (2 atoms, 5×5×5 k-mesh): 1 s (bands at 2 k-points) and 2 s (bands at 47 k-points) on 4 vCPUs (Intel Xeon).", "s-dftd3, D3 dispersion energies at several volumes (2 atoms): 1 s on 4 vCPUs (AMD EPYC).", "Together these used 52 vCPU-seconds."]}}